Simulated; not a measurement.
{"formula": "CsTl2F3", "space_group": "Pmc2_1", "property": "orbital make-up of the electronic states", "method": {"name": "r²SCAN+rVV10, with Löwdin's projections of the states", "program": "our DFT code", "known_error": "In our tests on 61 crystals, our DFT code and VASP agreed within 0.05 eV on a centre and 1 point on a share nine times in ten, but another choice of orbitals often changes a share by 10 to 60% of itself, and typically moves a centre by 0.1 eV, or by 0.3 for an early metal's d and 0.7 for a metal's p."}, "notes": ["Our DFT code projects the states on free atoms' orbitals, made orthogonal by Löwdin's method, and our own script averages over energy, so counts and shares are approximate.", "A shell's centre is the mean energy of the middle 80% of its filled states, over all its element's atoms, and its marks are the means around their 10% and 90% points. Its count includes its share of the bonds, so a formally empty shell has one too.", "What a shell has below the lowest energy that is counted, as in the 2s bands of N, O and F, is left out, so its count can be short.", "Energies are from the valence-band top, and states are counted down to −12 eV, or −17 for Cs 5p and Tl 6s. A shell may have gaps between its marks, so its centre is a mean and needn't be a level. Weight in a distant band can pull a mark far out, and the centre too.", "The shares of the highest filled and the lowest empty state are means over any states that are degenerate with them. Those within 0.3 eV can differ, since a flatter band nearby can outweigh that state.", "The rest of the states lies in shells that aren't named, such as most elements' outer s, or in no orbital, as between the atoms. Most metals' empty p shells aren't projected on, so their neighbours' counts and shares take in part of that weight.", "The empty d shell of Cs isn't projected on, so the other atoms' shares take in part of that weight.", "These states are calculated without spin–orbit coupling, which would split Cs 5p and Tl 6p.", "The remaining notes are on the crystal's structure and ground state.", "Without spin–orbit coupling, the gap in r²SCAN+rVV10 of a halide of Tl or Pb is typically about 10% too narrow.", "With spin–orbit coupling a gap in r²SCAN+rVV10 is usually too narrow, so it needn't be nearer the real one than the gap without."], "caution": "The crystal's structure or ground state is in some doubt; see the notes after the results.", "values": {"filled_shells": {"Cs 5p": {"electrons_per_atom": 5.9, "centre_eV": -6.44, "lower_mark_eV": -7.2, "upper_mark_eV": -4.9}, "Tl 6s": {"electrons_per_atom": 1.7, "centre_eV": -3.15, "lower_mark_eV": -5.6, "upper_mark_eV": -0.5}, "Tl 6p": {"electrons_per_atom": 0.7, "centre_eV": -2.93, "lower_mark_eV": -5.7, "upper_mark_eV": -0.9}, "F 2p": {"electrons_per_atom": 5.7, "centre_eV": -2.67, "lower_mark_eV": -4.6, "upper_mark_eV": -1.6}}, "shares_within_0.3_eV_of_the_valence_band_top_percent": {"Tl 6s": 57, "F 2p": 37, "Tl 6p": 5, "the rest": 2}, "shares_within_0.3_eV_of_the_conduction_band_bottom_percent": {"Tl 6p": 78, "F 2p": 6, "Tl 6s": 6, "the rest": 10}, "shares_of_the_highest_filled_state_percent": {"Tl 6s": 59, "F 2p": 37, "Tl 6p": 4, "the rest": 1}, "shares_of_the_lowest_empty_state_percent": {"Tl 6p": 79, "F 2p": 5, "Tl 6s": 4, "the rest": 12}}, "structure": {"cell": {"a": 3.666, "b": 10.257, "c": 7.396}, "sites": [["Cs", "2a", 0, 0.0251, 0], ["Tl", "2a", 0, 0.3238, 0.3196], ["Tl", "2b", 0.5, 0.3639, 0.7731], ["F", "2a", 0, 0.3284, -0.0061], ["F", "2b", 0.5, 0.168, 0.2697], ["F", "2b", 0.5, 0.1438, 0.7272]], "relaxed_in": "r²SCAN+rVV10", "starting_structure": "a calculated one from the Alexandria database"}, "ground_state": {"method": "r²SCAN+rVV10", "program": "our DFT code", "energy_above_hull_meV_per_atom": 35, "magnetic_order": "none"}, "notes_on_the_results": {"notes": ["The highest energy at which Cs 5p holds most of the states is −5.66 eV, with no empty range between that and the next filled states.", "The remaining notes are on the crystal's structure and ground state.", "The crystal's relaxation moved far from the starting structure."]}, "run_times": {"this_property": ["Our DFT code, r²SCAN+rVV10 single point with density of states (12 atoms, 84 k-points, 720-point k-mesh for the density of states): 24 s on 16 vCPUs (AMD EPYC)."]}}